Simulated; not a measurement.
{"material": "amorphous Hf₀.₉Be₀.₁O₁.₉ on GaN", "family": "amorphous insulators on GaN and silicon carbide", "design": {"channel": "GaN", "host": "Hf", "guest": "Be", "share": 0.1, "nitrogen": 0}, "what": "one periodic stack of amorphous Hf₀.₉Be₀.₁O₁.₉ and GaN(0001), with two interfaces", "formula": "Be4Ga120Hf33H18N120O79", "method": "Quenched from the melt with the learned potential PET-MAD, and partly relaxed in r²SCAN with the channel's inner planes held. The barriers use this stack's line-up, HSE06 edges for the channel, and dielectric-dependent PBE0 edges for the vibrating glass. The channel is two mirrored halves, whose backs are capped with hydrogen and face each other across a gap.", "check_against_measurements": {"summary": "Barriers for holes were compared with 18 photoemission values from three groups, mostly of simple oxides on GaN. A change of insulator within one group's values was 0.63 eV off, against 1.03 eV for predicting no change, but among the metal oxides alone it was hardly better than predicting no change. Barriers for electrons failed the same check (1.6 eV off, no better than no change), and oxynitrides, the interface's own dipole and the other properties are unchecked.", "properties": {"barrier for holes": {"bar": "missed, with an error in a change of 0.63 eV, where 0.5 was allowed and predicting no change gives 1.03", "least_change_taken_as_resolved": "0.65 eV"}}, "failed": {"barrier for electrons": "an error in a change of 1.63 eV, against a bar of 0.50 and 1.60 for predicting no change"}}, "known_limit": "Against 12 measured cases on GaN and SiC, ten of this method's conduction edges were within about 0.8 eV, as often high as low. MgO's was about 3 eV too low, and that of an oxide of Al and Ti 1.5 eV too high. So a change in the barrier for electrons between insulators was no better than predicting none.", "caveats": ["By our own rule, a cell is partly crystallised if its cations' strongest Bragg peak is over half a perfect crystal's. Glassy ones have 0.15 to 0.4 of it, and some lie between.", "The hybrid's gaps of these glasses can miss those of real films by about 2 eV either way. Silica's is 9.9 eV against a measured 8.9 (Afanas'ev and Stesmans, 2000), and MgO's barriers on GaN are 2.3 eV for holes and 0.1 for electrons, against a measured 1.2 and 2.8 (Supardan and colleagues, 2019)."], "against_photoemission": "This very pair wasn't compared. In the check's HfO₂ on GaN, the barrier for holes is 0.31 eV above the median of 2 series of measurements (whose values span 1.3 eV). This design may miss by another amount.", "quench_ps": 13.8, "partly_crystallised": false, "strongest_bragg_peak_of_the_cations": 0.233, "barriers_ev": {"electrons": 1.954, "holes": 0.983}, "r2scan_gap_at_one_k_point_ev": 2.43, "largest_force_left_ev_angstrom": 0.055, "structure_from_learned_potential": {"lattice_angstrom": [[9.567, 5.524, 0.0], [-9.567, 5.524, 0.0], [0.0, 0.0, 44.742]], "sites_fractional": [["Ga", 0.0013, 0.4929, 0.6271], ["Ga", 0.1683, 0.8313, 0.6275], ["Ga", 0.9928, 0.9892, 0.6279], ["Ga", 0.1696, 0.3298, 0.6252], ["Ga", 0.3331, 0.666, 0.6284], ["Ga", 0.3347, 0.167, 0.6274], ["Ga", 0.5031, 0.5012, 0.6254], ["Ga", 0.6602, 0.831, 0.6282], ["Ga", 0.501, 0.0018, 0.6257], ["Ga", 0.6655, 0.3291, 0.6257], ["Ga", 0.8335, 0.6592, 0.6264], ["Ga", 0.8376, 0.1632, 0.6283], ["N", 0.1648, 0.6626, 0.6136], ["N", 0.3328, 0.9999, 0.6129], ["N", 0.1626, 0.1574, 0.6138], ["N", 0.3338, 0.5004, 0.6125], ["N", 0.4975, 0.8327, 0.6124], ["N", 0.5008, 0.3322, 0.6119], ["N", 0.6708, 0.6697, 0.6133], ["N", 0.8305, 0.9948, 0.6134], ["N", 0.6721, 0.165, 0.613], ["N", 0.8343, 0.4934, 0.6123], ["N", 0.9996, 0.8285, 0.6128], ["N", 0.0016, 0.3279, 0.6124], ["Ga", 0.1666, 0.6661, 0.5695], ["Ga", 0.333, 1.0, 0.5691], ["Ga", 0.1659, 0.1647, 0.5694], ["Ga", 0.3334, 0.5008, 0.5689], ["Ga", 0.4997, 0.8329, 0.569], ["Ga", 0.5, 0.333, 0.5686], ["Ga", 0.6678, 0.6679, 0.5692], ["Ga", 0.8329, 0.9993, 0.5695], ["Ga", 0.668, 0.1664, 0.5691], ["Ga", 0.8338, 0.4992, 0.5688], ["Ga", 0.0002, 0.833, 0.5692], ["Ga", 0.9997, 0.3324, 0.5689], ["N", 0.0, 0.5, 0.5547], ["N", 0.1667, 0.8333, 0.5547], ["N", 0.0, 0.0, 0.5547], ["N", 0.1667, 0.3333, 0.5547], ["N", 0.3333, 0.6667, 0.5547], ["N", 0.3333, 0.1667, 0.5547], ["N", 0.5, 0.5, 0.5547], ["N", 0.6667, 0.8333, 0.5547], ["N", 0.5, 0.0, 0.5547], ["N", 0.6667, 0.3333, 0.5547], ["N", 0.8333, 0.6667, 0.5547], ["N", 0.8333, 0.1667, 0.5547], ["Ga", 0.0, 0.5, 0.511], ["Ga", 0.1667, 0.8333, 0.511], ["Ga", 0.0, 0.0, 0.511], ["Ga", 0.1667, 0.3333, 0.511], ["Ga", 0.3333, 0.6667, 0.511], ["Ga", 0.3333, 0.1667, 0.511], ["Ga", 0.5, 0.5, 0.511], ["Ga", 0.6667, 0.8333, 0.511], ["Ga", 0.5, 0.0, 0.511], ["Ga", 0.6667, 0.3333, 0.511], ["Ga", 0.8333, 0.6667, 0.511], ["Ga", 0.8333, 0.1667, 0.511], ["N", 0.1667, 0.6667, 0.4967], ["N", 0.3333, 1.0, 0.4967], ["N", 0.1667, 0.1667, 0.4967], ["N", 0.3333, 0.5, 0.4967], ["N", 0.5, 0.8333, 0.4967], ["N", 0.5, 0.3333, 0.4967], ["N", 0.6667, 0.6667, 0.4967], ["N", 0.8333, 1.0, 0.4967], ["N", 0.6667, 0.1667, 0.4967], ["N", 0.8333, 0.5, 0.4967], ["N", 0.0, 0.8333, 0.4967], ["N", 1.0, 0.3333, 0.4967], ["Ga", 0.1667, 0.6667, 0.453], ["Ga", 0.3333, 1.0, 0.453], ["Ga", 0.1667, 0.1667, 0.453], ["Ga", 0.3333, 0.5, 0.453], ["Ga", 0.5, 0.8333, 0.453], ["Ga", 0.5, 0.3333, 0.453], ["Ga", 0.6667, 0.6667, 0.453], ["Ga", 0.8333, 1.0, 0.453], ["Ga", 0.6667, 0.1667, 0.453], ["Ga", 0.8333, 0.5, 0.453], ["Ga", 0.0, 0.8333, 0.453], ["Ga", 1.0, 0.3333, 0.453], ["N", 0.0, 0.5, 0.4386], ["N", 0.1667, 0.8333, 0.4386], ["N", 0.0, 0.0, 0.4386], ["N", 0.1667, 0.3333, 0.4386], ["N", 0.3333, 0.6667, 0.4386], ["N", 0.3333, 0.1667, 0.4386], ["N", 0.5, 0.5, 0.4386], ["N", 0.6667, 0.8333, 0.4386], ["N", 0.5, 0.0, 0.4386], ["N", 0.6667, 0.3333, 0.4386], ["N", 0.8333, 0.6667, 0.4386], ["N", 0.8333, 0.1667, 0.4386], ["Ga", 0.0, 0.5, 0.3949], ["Ga", 0.1667, 0.8333, 0.3949], ["Ga", 0.0, 0.0, 0.3949], ["Ga", 0.1667, 0.3333, 0.3949], ["Ga", 0.3333, 0.6667, 0.3949], ["Ga", 0.3333, 0.1667, 0.3949], ["Ga", 0.5, 0.5, 0.3949], ["Ga", 0.6667, 0.8333, 0.3949], ["Ga", 0.5, 0.0, 0.3949], ["Ga", 0.6667, 0.3333, 0.3949], ["Ga", 0.8333, 0.6667, 0.3949], ["Ga", 0.8333, 0.1667, 0.3949], ["N", 0.1667, 0.6667, 0.3806], ["N", 0.3333, 1.0, 0.3806], ["N", 0.1667, 0.1667, 0.3806], ["N", 0.3333, 0.5, 0.3806], ["N", 0.5, 0.8333, 0.3806], ["N", 0.5, 0.3333, 0.3806], ["N", 0.6667, 0.6667, 0.3806], ["N", 0.8333, 1.0, 0.3806], ["N", 0.6667, 0.1667, 0.3806], ["N", 0.8333, 0.5, 0.3806], ["N", 0.0, 0.8333, 0.3806], ["N", 1.0, 0.3333, 0.3806], ["H", 0.3333, 1.0, 0.3578], ["H", 0.1667, 0.1667, 0.3578], ["H", 0.3333, 0.5, 0.3578], ["H", 0.5, 0.8333, 0.3578], ["H", 0.6667, 0.6667, 0.3578], ["H", 0.6667, 0.1667, 0.3578], ["H", 0.8333, 0.5, 0.3578], ["H", 0.0, 0.8333, 0.3578], ["H", 1.0, 0.3333, 0.3578], ["Ga", 0.0018, 0.4942, 0.999], ["Ga", 0.1673, 0.8285, 0.9993], ["Ga", 0.0075, 0.001, 0.0011], ["Ga", 0.1653, 0.3285, 0.0029], ["Ga", 0.3328, 0.6659, 0.9989], ["Ga", 0.3316, 0.1703, 0.9979], ["Ga", 0.5041, 0.5035, 0.0015], ["Ga", 0.6659, 0.8335, 0.0012], ["Ga", 0.5019, 0.9992, 0.9989], ["Ga", 0.6648, 0.3298, 0.9994], ["Ga", 0.8371, 0.6698, 0.002], ["Ga", 0.831, 0.164, 0.9996], ["N", 0.1658, 0.663, 0.0139], ["N", 0.3334, 0.0006, 0.0114], ["N", 0.1701, 0.1655, 0.0164], ["N", 0.3334, 0.5003, 0.0136], ["N", 0.4979, 0.8319, 0.0145], ["N", 0.5, 0.3323, 0.0143], ["N", 0.6704, 0.6698, 0.0157], ["N", 0.8367, 0.9997, 0.0133], ["N", 0.6657, 0.1649, 0.0144], ["N", 0.8345, 0.498, 0.0124], ["N", 0.0057, 0.8333, 0.0157], ["N", 0.997, 0.3295, 0.0152], ["Ga", 0.1665, 0.6662, 0.0577], ["Ga", 0.3333, 0.0005, 0.0568], ["Ga", 0.1676, 0.1662, 0.0589], ["Ga", 0.3335, 0.5007, 0.0579], ["Ga", 0.4994, 0.8332, 0.058], ["Ga", 0.4996, 0.3325, 0.0578], ["Ga", 0.6673, 0.6673, 0.0587], ["Ga", 0.8343, 0.0004, 0.0577], ["Ga", 0.6665, 0.1663, 0.0579], ["Ga", 0.8336, 0.4993, 0.0574], ["Ga", 0.0014, 0.8337, 0.0586], ["Ga", 0.9991, 0.3328, 0.0583], ["N", 0.0, 0.5, 0.0724], ["N", 0.1667, 0.8333, 0.0724], ["N", 0.0, 0.0, 0.0724], ["N", 0.1667, 0.3333, 0.0724], ["N", 0.3333, 0.6667, 0.0724], ["N", 0.3333, 0.1667, 0.0724], ["N", 0.5, 0.5, 0.0724], ["N", 0.6667, 0.8333, 0.0724], ["N", 0.5, 0.0, 0.0724], ["N", 0.6667, 0.3333, 0.0724], ["N", 0.8333, 0.6667, 0.0724], ["N", 0.8333, 0.1667, 0.0724], ["Ga", 0.0, 0.5, 0.1161], ["Ga", 0.1667, 0.8333, 0.1161], ["Ga", 0.0, 0.0, 0.1161], ["Ga", 0.1667, 0.3333, 0.1161], ["Ga", 0.3333, 0.6667, 0.1161], ["Ga", 0.3333, 0.1667, 0.1161], ["Ga", 0.5, 0.5, 0.1161], ["Ga", 0.6667, 0.8333, 0.1161], ["Ga", 0.5, 0.0, 0.1161], ["Ga", 0.6667, 0.3333, 0.1161], ["Ga", 0.8333, 0.6667, 0.1161], ["Ga", 0.8333, 0.1667, 0.1161], ["N", 0.1667, 0.6667, 0.1304], ["N", 0.3333, 1.0, 0.1304], ["N", 0.1667, 0.1667, 0.1304], ["N", 0.3333, 0.5, 0.1304], ["N", 0.5, 0.8333, 0.1304], ["N", 0.5, 0.3333, 0.1304], ["N", 0.6667, 0.6667, 0.1304], ["N", 0.8333, 1.0, 0.1304], ["N", 0.6667, 0.1667, 0.1304], ["N", 0.8333, 0.5, 0.1304], ["N", 0.0, 0.8333, 0.1304], ["N", 1.0, 0.3333, 0.1304], ["Ga", 0.1667, 0.6667, 0.1741], ["Ga", 0.3333, 1.0, 0.1741], ["Ga", 0.1667, 0.1667, 0.1741], ["Ga", 0.3333, 0.5, 0.1741], ["Ga", 0.5, 0.8333, 0.1741], ["Ga", 0.5, 0.3333, 0.1741], ["Ga", 0.6667, 0.6667, 0.1741], ["Ga", 0.8333, 1.0, 0.1741], ["Ga", 0.6667, 0.1667, 0.1741], ["Ga", 0.8333, 0.5, 0.1741], ["Ga", 0.0, 0.8333, 0.1741], ["Ga", 1.0, 0.3333, 0.1741], ["N", 0.0, 0.5, 0.1884], ["N", 0.1667, 0.8333, 0.1884], ["N", 0.0, 0.0, 0.1884], ["N", 0.1667, 0.3333, 0.1884], ["N", 0.3333, 0.6667, 0.1884], ["N", 0.3333, 0.1667, 0.1884], ["N", 0.5, 0.5, 0.1884], ["N", 0.6667, 0.8333, 0.1884], ["N", 0.5, 0.0, 0.1884], ["N", 0.6667, 0.3333, 0.1884], ["N", 0.8333, 0.6667, 0.1884], ["N", 0.8333, 0.1667, 0.1884], ["Ga", 0.0, 0.5, 0.2322], ["Ga", 0.1667, 0.8333, 0.2322], ["Ga", 0.0, 0.0, 0.2322], ["Ga", 0.1667, 0.3333, 0.2322], ["Ga", 0.3333, 0.6667, 0.2322], ["Ga", 0.3333, 0.1667, 0.2322], ["Ga", 0.5, 0.5, 0.2322], ["Ga", 0.6667, 0.8333, 0.2322], ["Ga", 0.5, 0.0, 0.2322], ["Ga", 0.6667, 0.3333, 0.2322], ["Ga", 0.8333, 0.6667, 0.2322], ["Ga", 0.8333, 0.1667, 0.2322], ["N", 0.1667, 0.6667, 0.2465], ["N", 0.3333, 1.0, 0.2465], ["N", 0.1667, 0.1667, 0.2465], ["N", 0.3333, 0.5, 0.2465], ["N", 0.5, 0.8333, 0.2465], ["N", 0.5, 0.3333, 0.2465], ["N", 0.6667, 0.6667, 0.2465], ["N", 0.8333, 1.0, 0.2465], ["N", 0.6667, 0.1667, 0.2465], ["N", 0.8333, 0.5, 0.2465], ["N", 0.0, 0.8333, 0.2465], ["N", 1.0, 0.3333, 0.2465], ["H", 0.3333, 1.0, 0.2693], ["H", 0.1667, 0.1667, 0.2693], ["H", 0.3333, 0.5, 0.2693], ["H", 0.5, 0.8333, 0.2693], ["H", 0.6667, 0.6667, 0.2693], ["H", 0.6667, 0.1667, 0.2693], ["H", 0.8333, 0.5, 0.2693], ["H", 0.0, 0.8333, 0.2693], ["H", 1.0, 0.3333, 0.2693], ["O", 0.6358, 0.3042, 0.9581], ["Hf", 0.0016, 0.8062, 0.6913], ["Hf", 0.4242, 0.2145, 0.868], ["Hf", 0.9706, 0.0148, 0.8779], ["Hf", 0.8065, 0.9696, 0.6969], ["O", 0.5252, 0.5552, 0.7284], ["O", 0.1957, 0.1191, 0.7582], ["O", 0.8683, 0.7258, 0.9621], ["O", 0.3147, 0.7644, 0.9024], ["O", 0.2494, 0.0206, 0.8064], ["O", 0.3445, 0.6984, 0.6686], ["Hf", 0.9447, 0.6973, 0.7612], ["O", 0.1281, 0.2741, 0.9639], ["O", 0.5113, 0.204, 0.908], ["Hf", 0.5966, 0.9265, 0.7632], ["Be", 0.6678, 0.6915, 0.7486], ["Hf", 0.3802, 0.8436, 0.8607], ["O", 0.8546, 0.6324, 0.667], ["O", 0.6123, 0.5972, 0.833], ["Hf", 0.2758, 0.9781, 0.7589], ["O", 0.9572, 0.8552, 0.7884], ["O", 0.0585, 0.1333, 0.8004], ["O", 0.9739, 0.1279, 0.7215], ["O", 0.001, 0.5982, 0.8989], ["O", 0.1464, 0.7761, 0.7791], ["Hf", 0.3646, 0.3883, 0.6918], ["O", 0.2326, 0.4301, 0.72], ["O", 0.1283, 0.7918, 0.9565], ["O", 0.5632, 0.7132, 0.9067], ["O", 0.2761, 0.5846, 0.7892], ["O", 0.5992, 0.409, 0.8653], ["Hf", 0.8924, 0.143, 0.8174], ["O", 0.6655, 0.1372, 0.7693], ["Hf", 0.9811, 0.0113, 0.7606], ["O", 0.5628, 0.7226, 0.7739], ["O", 0.3918, 0.9995, 0.7201], ["O", 0.4398, 0.1868, 0.7704], ["O", 0.8623, 0.8727, 0.9089], ["O", 0.2079, 0.7572, 0.836], ["O", 0.8382, 0.2728, 0.906], ["Hf", 0.7226, 0.7233, 0.9344], ["O", 0.0735, 0.1666, 0.9136], ["Hf", 0.4959, 0.1798, 0.6953], ["Hf", 0.5337, 0.1269, 0.8051], ["Hf", 0.0959, 0.5703, 0.8056], ["O", 0.7266, 0.5978, 0.7635], ["O", 0.0007, 0.216, 0.8583], ["O", 0.8176, 0.1719, 0.9582], ["Hf", 0.8233, 0.3265, 0.7618], ["O", 0.9659, 0.5299, 0.769], ["O", 0.5427, 0.5241, 0.9616], ["O", 0.1253, 0.44, 0.9036], ["Hf", 0.9533, 0.4297, 0.8756], ["O", 0.9293, 0.63, 0.7182], ["O", 0.9134, 0.356, 0.7211], ["Hf", 0.0009, 0.2888, 0.9342], ["O", 0.6385, 0.8585, 0.6693], ["O", 0.9443, 0.9345, 0.6698], ["O", 0.7996, 0.3737, 0.8467], ["O", 0.9866, 0.4481, 0.6684], ["Hf", 0.0835, 0.844, 0.8224], ["O", 0.665, 0.5427, 0.9133], ["Be", 0.1536, 0.1561, 0.9472], ["Hf", 0.65, 0.1555, 0.9281], ["O", 0.0609, 0.9993, 0.9614], ["O", 0.4235, 0.2876, 0.72], ["O", 0.9274, 0.6285, 0.8187], ["O", 0.6775, 0.3443, 0.7257], ["O", 0.3904, 0.3755, 0.898], ["O", 0.1608, 0.8407, 0.6686], ["O", 0.5785, 0.9831, 0.9017], ["Hf", 0.8349, 0.458, 0.6923], ["O", 0.1838, 0.3251, 0.6668], ["O", 0.0728, 0.8847, 0.734], ["O", 0.3613, 0.2042, 0.6685], ["O", 0.8, 0.835, 0.7308], ["O", 0.1009, 0.482, 0.8441], ["O", 0.4345, 0.0405, 0.8519], ["Hf", 0.7203, 0.4765, 0.8272], ["O", 0.685, 0.3637, 0.7891], ["O", 0.2807, 0.3739, 0.8263], ["O", 0.676, 0.0701, 0.8244], ["O", 0.8728, 0.1536, 0.6698], ["Hf", 0.5053, 0.3589, 0.9358], ["O", 0.4326, 0.9419, 0.7826], ["Hf", 0.557, 0.398, 0.7543], ["O", 0.3248, 0.6857, 0.9575], ["Hf", 0.4638, 0.8598, 0.6929], ["O", 0.4127, 0.7611, 0.7336], ["O", 0.6648, 0.3206, 0.6677], ["O", 0.4988, 0.027, 0.6672], ["Hf", 0.032, 0.3055, 0.6962], ["O", 0.0305, 0.4757, 0.9579], ["Hf", 0.1431, 0.6449, 0.9303], ["Hf", 0.3718, 0.577, 0.7493], ["O", 0.8054, 0.0082, 0.7788], ["O", 0.0352, 0.8976, 0.8593], ["Hf", 0.4322, 0.5815, 0.8175], ["O", 0.2253, 0.1718, 0.864], ["O", 0.3243, 0.2124, 0.9568], ["O", 0.8091, 0.9629, 0.848], ["O", 0.3766, 0.5586, 0.8623], ["Be", 0.6613, 0.9339, 0.8394], ["Hf", 0.2795, 0.2198, 0.7989], ["Hf", 0.4933, 0.8231, 0.931], ["O", 0.5099, 0.8017, 0.8373], ["Be", 0.0202, 0.846, 0.9544], ["O", 0.6505, 0.9789, 0.7199], ["Hf", 0.5496, 0.5578, 0.8787], ["Hf", 0.2077, 0.3517, 0.8697], ["O", 0.4133, 0.4305, 0.7792], ["O", 0.5201, 0.9943, 0.9576], ["O", 0.5068, 0.5132, 0.6657], ["O", 0.9462, 0.3239, 0.7952], ["O", 0.4676, 0.2616, 0.8236], ["O", 0.6449, 0.8238, 0.96]]}, "structure_after_r2scan": {"lattice_angstrom": [[9.567, 5.524, 0.0], [-9.567, 5.524, 0.0], [0.0, 0.0, 44.742]], "sites_fractional": [["Ga", 0.001, 0.4956, 0.6273], ["Ga", 0.1681, 0.8341, 0.6277], ["Ga", 0.9925, 0.9917, 0.6281], ["Ga", 0.1694, 0.3324, 0.6255], ["Ga", 0.3334, 0.6693, 0.6285], ["Ga", 0.3348, 0.1697, 0.6277], ["Ga", 0.5029, 0.5035, 0.6256], ["Ga", 0.6603, 0.8342, 0.6284], ["Ga", 0.5011, 0.0045, 0.626], ["Ga", 0.6661, 0.3319, 0.6259], ["Ga", 0.8338, 0.6622, 0.6265], ["Ga", 0.838, 0.1661, 0.6285], ["N", 0.1648, 0.6653, 0.6137], ["N", 0.333, 0.0025, 0.6129], ["N", 0.1627, 0.1601, 0.6139], ["N", 0.3338, 0.5029, 0.6125], ["N", 0.4979, 0.8356, 0.6124], ["N", 0.5012, 0.3347, 0.612], ["N", 0.6708, 0.6723, 0.6134], ["N", 0.8307, 0.9975, 0.6134], ["N", 0.6723, 0.1675, 0.6131], ["N", 0.8344, 0.4962, 0.6123], ["N", 0.9997, 0.8313, 0.6128], ["N", 0.0018, 0.3307, 0.6125], ["Ga", 0.1666, 0.6665, 0.5697], ["Ga", 0.333, 0.0003, 0.5693], ["Ga", 0.1659, 0.165, 0.5696], ["Ga", 0.3333, 0.5011, 0.5691], ["Ga", 0.4997, 0.8334, 0.5692], ["Ga", 0.5001, 0.3334, 0.5688], ["Ga", 0.6678, 0.6684, 0.5694], ["Ga", 0.8328, 0.9996, 0.5697], ["Ga", 0.668, 0.1667, 0.5693], ["Ga", 0.8338, 0.4995, 0.5689], ["Ga", 0.0002, 0.8334, 0.5693], ["Ga", 0.9998, 0.3328, 0.5691], ["N", 0.0, 0.5, 0.5547], ["N", 0.1667, 0.8333, 0.5547], ["N", 0.0, 0.0, 0.5547], ["N", 0.1667, 0.3333, 0.5547], ["N", 0.3333, 0.6667, 0.5547], ["N", 0.3333, 0.1667, 0.5547], ["N", 0.5, 0.5, 0.5547], ["N", 0.6667, 0.8333, 0.5547], ["N", 0.5, 0.0, 0.5547], ["N", 0.6667, 0.3333, 0.5547], ["N", 0.8333, 0.6667, 0.5547], ["N", 0.8333, 0.1667, 0.5547], ["Ga", 0.0, 0.5, 0.511], ["Ga", 0.1667, 0.8333, 0.511], ["Ga", 0.0, 0.0, 0.511], ["Ga", 0.1667, 0.3333, 0.511], ["Ga", 0.3333, 0.6667, 0.511], ["Ga", 0.3333, 0.1667, 0.511], ["Ga", 0.5, 0.5, 0.511], ["Ga", 0.6667, 0.8333, 0.511], ["Ga", 0.5, 0.0, 0.511], ["Ga", 0.6667, 0.3333, 0.511], ["Ga", 0.8333, 0.6667, 0.511], ["Ga", 0.8333, 0.1667, 0.511], ["N", 0.1667, 0.6667, 0.4967], ["N", 0.3333, 1.0, 0.4967], ["N", 0.1667, 0.1667, 0.4967], ["N", 0.3333, 0.5, 0.4967], ["N", 0.5, 0.8333, 0.4967], ["N", 0.5, 0.3333, 0.4967], ["N", 0.6667, 0.6667, 0.4967], ["N", 0.8333, 1.0, 0.4967], ["N", 0.6667, 0.1667, 0.4967], ["N", 0.8333, 0.5, 0.4967], ["N", 0.0, 0.8333, 0.4967], ["N", 1.0, 0.3333, 0.4967], ["Ga", 0.1667, 0.6667, 0.453], ["Ga", 0.3333, 1.0, 0.453], ["Ga", 0.1667, 0.1667, 0.453], ["Ga", 0.3333, 0.5, 0.453], ["Ga", 0.5, 0.8333, 0.453], ["Ga", 0.5, 0.3333, 0.453], ["Ga", 0.6667, 0.6667, 0.453], ["Ga", 0.8333, 1.0, 0.453], ["Ga", 0.6667, 0.1667, 0.453], ["Ga", 0.8333, 0.5, 0.453], ["Ga", 0.0, 0.8333, 0.453], ["Ga", 1.0, 0.3333, 0.453], ["N", 0.0, 0.5, 0.4386], ["N", 0.1667, 0.8333, 0.4386], ["N", 0.0, 0.0, 0.4386], ["N", 0.1667, 0.3333, 0.4386], ["N", 0.3333, 0.6667, 0.4386], ["N", 0.3333, 0.1667, 0.4386], ["N", 0.5, 0.5, 0.4386], ["N", 0.6667, 0.8333, 0.4386], ["N", 0.5, 0.0, 0.4386], ["N", 0.6667, 0.3333, 0.4386], ["N", 0.8333, 0.6667, 0.4386], ["N", 0.8333, 0.1667, 0.4386], ["Ga", 0.0, 0.5, 0.3949], ["Ga", 0.1667, 0.8333, 0.3949], ["Ga", 0.0, 0.0, 0.3949], ["Ga", 0.1667, 0.3333, 0.3949], ["Ga", 0.3333, 0.6667, 0.3949], ["Ga", 0.3333, 0.1667, 0.3949], ["Ga", 0.5, 0.5, 0.3949], ["Ga", 0.6667, 0.8333, 0.3949], ["Ga", 0.5, 0.0, 0.3949], ["Ga", 0.6667, 0.3333, 0.3949], ["Ga", 0.8333, 0.6667, 0.3949], ["Ga", 0.8333, 0.1667, 0.3949], ["N", 0.1667, 0.6667, 0.3806], ["N", 0.3333, 1.0, 0.3806], ["N", 0.1667, 0.1667, 0.3806], ["N", 0.3333, 0.5, 0.3806], ["N", 0.5, 0.8333, 0.3806], ["N", 0.5, 0.3333, 0.3806], ["N", 0.6667, 0.6667, 0.3806], ["N", 0.8333, 1.0, 0.3806], ["N", 0.6667, 0.1667, 0.3806], ["N", 0.8333, 0.5, 0.3806], ["N", 0.0, 0.8333, 0.3806], ["N", 1.0, 0.3333, 0.3806], ["H", 0.3333, 1.0, 0.3578], ["H", 0.1667, 0.1667, 0.3578], ["H", 0.3333, 0.5, 0.3578], ["H", 0.5, 0.8333, 0.3578], ["H", 0.6667, 0.6667, 0.3578], ["H", 0.6667, 0.1667, 0.3578], ["H", 0.8333, 0.5, 0.3578], ["H", 0.0, 0.8333, 0.3578], ["H", 1.0, 0.3333, 0.3578], ["Ga", 0.001, 0.4956, 0.9989], ["Ga", 0.166, 0.8291, 0.9988], ["Ga", 0.0066, 0.0024, 0.001], ["Ga", 0.1635, 0.3295, 0.0027], ["Ga", 0.3315, 0.6671, 0.9986], ["Ga", 0.3304, 0.1721, 0.9976], ["Ga", 0.503, 0.5048, 0.0015], ["Ga", 0.6642, 0.8347, 0.0011], ["Ga", 0.5012, 0.0008, 0.9987], ["Ga", 0.6633, 0.3311, 0.999], ["Ga", 0.8358, 0.6715, 0.0018], ["Ga", 0.8299, 0.1657, 0.9993], ["N", 0.1649, 0.6643, 0.0138], ["N", 0.3323, 0.0019, 0.0111], ["N", 0.1692, 0.1668, 0.0163], ["N", 0.3321, 0.5014, 0.0135], ["N", 0.4965, 0.8334, 0.0144], ["N", 0.4989, 0.3335, 0.0142], ["N", 0.6696, 0.6714, 0.0157], ["N", 0.8358, 0.0012, 0.0132], ["N", 0.6648, 0.1664, 0.0143], ["N", 0.8335, 0.4995, 0.0122], ["N", 0.0052, 0.8347, 0.0156], ["N", 0.9958, 0.3308, 0.0151], ["Ga", 0.1664, 0.6665, 0.0576], ["Ga", 0.3331, 0.0007, 0.0566], ["Ga", 0.1676, 0.1664, 0.0588], ["Ga", 0.3332, 0.5008, 0.0577], ["Ga", 0.499, 0.8334, 0.0579], ["Ga", 0.4994, 0.3326, 0.0576], ["Ga", 0.6672, 0.6676, 0.0587], ["Ga", 0.8341, 0.0007, 0.0575], ["Ga", 0.6663, 0.1665, 0.0577], ["Ga", 0.8334, 0.4994, 0.0572], ["Ga", 0.0014, 0.8339, 0.0584], ["Ga", 0.9988, 0.3329, 0.0582], ["N", 0.0, 0.5, 0.0724], ["N", 0.1667, 0.8333, 0.0724], ["N", 0.0, 0.0, 0.0724], ["N", 0.1667, 0.3333, 0.0724], ["N", 0.3333, 0.6667, 0.0724], ["N", 0.3333, 0.1667, 0.0724], ["N", 0.5, 0.5, 0.0724], ["N", 0.6667, 0.8333, 0.0724], ["N", 0.5, 0.0, 0.0724], ["N", 0.6667, 0.3333, 0.0724], ["N", 0.8333, 0.6667, 0.0724], ["N", 0.8333, 0.1667, 0.0724], ["Ga", 0.0, 0.5, 0.1161], ["Ga", 0.1667, 0.8333, 0.1161], ["Ga", 0.0, 0.0, 0.1161], ["Ga", 0.1667, 0.3333, 0.1161], ["Ga", 0.3333, 0.6667, 0.1161], ["Ga", 0.3333, 0.1667, 0.1161], ["Ga", 0.5, 0.5, 0.1161], ["Ga", 0.6667, 0.8333, 0.1161], ["Ga", 0.5, 0.0, 0.1161], ["Ga", 0.6667, 0.3333, 0.1161], ["Ga", 0.8333, 0.6667, 0.1161], ["Ga", 0.8333, 0.1667, 0.1161], ["N", 0.1667, 0.6667, 0.1304], ["N", 0.3333, 1.0, 0.1304], ["N", 0.1667, 0.1667, 0.1304], ["N", 0.3333, 0.5, 0.1304], ["N", 0.5, 0.8333, 0.1304], ["N", 0.5, 0.3333, 0.1304], ["N", 0.6667, 0.6667, 0.1304], ["N", 0.8333, 1.0, 0.1304], ["N", 0.6667, 0.1667, 0.1304], ["N", 0.8333, 0.5, 0.1304], ["N", 0.0, 0.8333, 0.1304], ["N", 1.0, 0.3333, 0.1304], ["Ga", 0.1667, 0.6667, 0.1741], ["Ga", 0.3333, 1.0, 0.1741], ["Ga", 0.1667, 0.1667, 0.1741], ["Ga", 0.3333, 0.5, 0.1741], ["Ga", 0.5, 0.8333, 0.1741], ["Ga", 0.5, 0.3333, 0.1741], ["Ga", 0.6667, 0.6667, 0.1741], ["Ga", 0.8333, 1.0, 0.1741], ["Ga", 0.6667, 0.1667, 0.1741], ["Ga", 0.8333, 0.5, 0.1741], ["Ga", 0.0, 0.8333, 0.1741], ["Ga", 1.0, 0.3333, 0.1741], ["N", 0.0, 0.5, 0.1884], ["N", 0.1667, 0.8333, 0.1884], ["N", 0.0, 0.0, 0.1884], ["N", 0.1667, 0.3333, 0.1884], ["N", 0.3333, 0.6667, 0.1884], ["N", 0.3333, 0.1667, 0.1884], ["N", 0.5, 0.5, 0.1884], ["N", 0.6667, 0.8333, 0.1884], ["N", 0.5, 0.0, 0.1884], ["N", 0.6667, 0.3333, 0.1884], ["N", 0.8333, 0.6667, 0.1884], ["N", 0.8333, 0.1667, 0.1884], ["Ga", 0.0, 0.5, 0.2322], ["Ga", 0.1667, 0.8333, 0.2322], ["Ga", 0.0, 0.0, 0.2322], ["Ga", 0.1667, 0.3333, 0.2322], ["Ga", 0.3333, 0.6667, 0.2322], ["Ga", 0.3333, 0.1667, 0.2322], ["Ga", 0.5, 0.5, 0.2322], ["Ga", 0.6667, 0.8333, 0.2322], ["Ga", 0.5, 0.0, 0.2322], ["Ga", 0.6667, 0.3333, 0.2322], ["Ga", 0.8333, 0.6667, 0.2322], ["Ga", 0.8333, 0.1667, 0.2322], ["N", 0.1667, 0.6667, 0.2465], ["N", 0.3333, 1.0, 0.2465], ["N", 0.1667, 0.1667, 0.2465], ["N", 0.3333, 0.5, 0.2465], ["N", 0.5, 0.8333, 0.2465], ["N", 0.5, 0.3333, 0.2465], ["N", 0.6667, 0.6667, 0.2465], ["N", 0.8333, 1.0, 0.2465], ["N", 0.6667, 0.1667, 0.2465], ["N", 0.8333, 0.5, 0.2465], ["N", 0.0, 0.8333, 0.2465], ["N", 1.0, 0.3333, 0.2465], ["H", 0.3333, 1.0, 0.2693], ["H", 0.1667, 0.1667, 0.2693], ["H", 0.3333, 0.5, 0.2693], ["H", 0.5, 0.8333, 0.2693], ["H", 0.6667, 0.6667, 0.2693], ["H", 0.6667, 0.1667, 0.2693], ["H", 0.8333, 0.5, 0.2693], ["H", 0.0, 0.8333, 0.2693], ["H", 1.0, 0.3333, 0.2693], ["O", 0.6325, 0.3075, 0.9578], ["Hf", 0.0018, 0.8134, 0.6916], ["Hf", 0.4252, 0.2272, 0.8673], ["Hf", 0.9646, 0.0225, 0.8781], ["Hf", 0.8058, 0.9771, 0.6971], ["O", 0.5225, 0.563, 0.728], ["O", 0.1949, 0.1311, 0.7586], ["O", 0.865, 0.7304, 0.9621], ["O", 0.3094, 0.7688, 0.9025], ["O", 0.2502, 0.0324, 0.8063], ["O", 0.3449, 0.7068, 0.6684], ["Hf", 0.9434, 0.7075, 0.7614], ["O", 0.1222, 0.2743, 0.9639], ["O", 0.5109, 0.2123, 0.9074], ["Hf", 0.595, 0.9377, 0.7632], ["Be", 0.6686, 0.7029, 0.7493], ["Hf", 0.3831, 0.8584, 0.8617], ["O", 0.856, 0.639, 0.6669], ["O", 0.6109, 0.6076, 0.8329], ["Hf", 0.2745, 0.989, 0.759], ["O", 0.9598, 0.8678, 0.7883], ["O", 0.0565, 0.1437, 0.8007], ["O", 0.9728, 0.1358, 0.7215], ["O", 0.9939, 0.5965, 0.8987], ["O", 0.1458, 0.7872, 0.7798], ["Hf", 0.3647, 0.397, 0.6921], ["O", 0.2307, 0.438, 0.72], ["O", 0.1244, 0.7917, 0.9564], ["O", 0.5596, 0.7188, 0.907], ["O", 0.2767, 0.5975, 0.7889], ["O", 0.601, 0.4202, 0.8652], ["Hf", 0.8907, 0.1538, 0.8173], ["O", 0.6648, 0.1479, 0.7688], ["Hf", 0.9805, 0.023, 0.761], ["O", 0.5632, 0.7329, 0.7736], ["O", 0.3924, 0.0089, 0.7202], ["O", 0.4397, 0.1973, 0.7702], ["O", 0.8558, 0.8783, 0.9084], ["O", 0.21, 0.7721, 0.8365], ["O", 0.8335, 0.2729, 0.9055], ["Hf", 0.7195, 0.7289, 0.9344], ["O", 0.0699, 0.1683, 0.9136], ["Hf", 0.497, 0.1886, 0.6955], ["Hf", 0.5322, 0.1379, 0.8047], ["Hf", 0.1007, 0.5883, 0.8058], ["O", 0.7254, 0.608, 0.764], ["O", 0.9971, 0.2306, 0.8585], ["O", 0.814, 0.1744, 0.958], ["Hf", 0.8238, 0.3383, 0.7622], ["O", 0.9658, 0.5415, 0.7699], ["O", 0.5399, 0.5272, 0.9617], ["O", 0.1226, 0.4457, 0.9039], ["Hf", 0.9484, 0.4295, 0.8746], ["O", 0.928, 0.638, 0.7185], ["O", 0.9143, 0.3658, 0.7214], ["Hf", 0.9968, 0.2916, 0.934], ["O", 0.6388, 0.8663, 0.6691], ["O", 0.9425, 0.9388, 0.6697], ["O", 0.7984, 0.3831, 0.8455], ["O", 0.9862, 0.4541, 0.6685], ["Hf", 0.0842, 0.8569, 0.8229], ["O", 0.6623, 0.5491, 0.9134], ["Be", 0.1493, 0.1585, 0.9471], ["Hf", 0.6453, 0.1594, 0.9275], ["O", 0.0595, 0.0013, 0.9612], ["O", 0.4238, 0.2956, 0.7197], ["O", 0.9265, 0.6428, 0.819], ["O", 0.678, 0.3552, 0.7257], ["O", 0.3901, 0.383, 0.8974], ["O", 0.16, 0.8469, 0.6686], ["O", 0.5675, 0.9855, 0.9007], ["Hf", 0.8354, 0.466, 0.6927], ["O", 0.1833, 0.3316, 0.6669], ["O", 0.0747, 0.8942, 0.7339], ["O", 0.3618, 0.211, 0.6684], ["O", 0.8007, 0.8431, 0.7309], ["O", 0.1012, 0.495, 0.844], ["O", 0.4344, 0.0532, 0.8516], ["Hf", 0.7196, 0.4887, 0.8267], ["O", 0.6845, 0.3744, 0.7888], ["O", 0.2775, 0.3897, 0.825], ["O", 0.6733, 0.0787, 0.8237], ["O", 0.8731, 0.1599, 0.6698], ["Hf", 0.5027, 0.3642, 0.9354], ["O", 0.4312, 0.9525, 0.7824], ["Hf", 0.5551, 0.4067, 0.7544], ["O", 0.3214, 0.6863, 0.9573], ["Hf", 0.4629, 0.8675, 0.6931], ["O", 0.4113, 0.7693, 0.7335], ["O", 0.6666, 0.3273, 0.6677], ["O", 0.4978, 0.0341, 0.6671], ["Hf", 0.032, 0.314, 0.6966], ["O", 0.0267, 0.4761, 0.9579], ["Hf", 0.138, 0.6432, 0.9292], ["Hf", 0.3705, 0.5851, 0.7491], ["O", 0.8039, 0.018, 0.7787], ["O", 0.0379, 0.9128, 0.86], ["Hf", 0.4332, 0.5958, 0.8172], ["O", 0.2279, 0.1885, 0.8611], ["O", 0.3217, 0.2167, 0.9566], ["O", 0.8059, 0.9726, 0.8481], ["O", 0.3773, 0.5699, 0.8621], ["Be", 0.6593, 0.9444, 0.839], ["Hf", 0.2773, 0.2312, 0.7996], ["Hf", 0.487, 0.8258, 0.931], ["O", 0.5079, 0.813, 0.8373], ["Be", 0.0183, 0.8478, 0.9545], ["O", 0.65, 0.9867, 0.7197], ["Hf", 0.5484, 0.5662, 0.8786], ["Hf", 0.2081, 0.3651, 0.8683], ["O", 0.4128, 0.4411, 0.7789], ["O", 0.5177, 0.9982, 0.9573], ["O", 0.5061, 0.52, 0.6657], ["O", 0.9448, 0.3306, 0.7946], ["O", 0.469, 0.2759, 0.8231], ["O", 0.6399, 0.8268, 0.9601]]}, "definitions": "The barrier for holes is the channel's valence edge less the insulator's, and that for electrons is the insulator's conduction edge less the channel's. By our own rule, the glass's valence edge passes over one filled level for every 20 anions, which in oxides usually puts it 0.2 to 0.7 eV under the highest, and with nitrogen can put it further. Its conduction edge passes over up to as many empty levels that are spread over fewer than ten atoms.", "run_times": ["r²SCAN and HSE06 on the channel's crystal (4 atoms): 11 s on 16 vCPUs (Intel Xeon).", "melt, quench and vibrations of the glass with PET-MAD, 6 runs (104 atoms): 2,281 to 2,843 s each on 4 vCPUs (AMD EPYC).", "r²SCAN relaxation of the glass in the DFT code, 6 runs (104 atoms): 133 to 531 s each on 16 vCPUs (AMD EPYC).", "levels of the glass in the DFT code, once with HSE06 and twice with dielectric-dependent PBE0, 6 runs (104 atoms): 481 to 760 s each on 16 vCPUs (AMD EPYC).", "melt and quench of the insulator on the channel with PET-MAD, 10 runs (284 atoms): 1,080 to 3,690 s each on 16 vCPUs (AMD EPYC).", "r²SCAN relaxation of the stack in the DFT code, 10 runs (374 atoms): 522 to 1,413 s each on 16 vCPUs (AMD EPYC, Intel Xeon)."]}